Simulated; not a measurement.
{"what": "The least recoil energy that knocks SiCl off a surface, as in sputtering and in the ion step of plasma atomic layer etching", "surface": "a rearranged form of amorphous Si₃N₄ with NH₂ and NH, then modified (added HCl: 1 in the cell, or 0.9 per nm²)", "kick": "It's given to the group SiCl, led by its Si, along the outward normal. All its atoms get the same velocity, whereas a real collision usually hits one. Of a recoil of the Si alone, only 44% would be the motion of the group as a whole, so its threshold could be quite different.", "series": "Other records change the material, its ending, the modifier, its coverage, the kicked atoms or the angle.", "method": "Born–Oppenheimer molecular dynamics in plane-wave PAW DFT, with r²SCAN in VASP, a cutoff of 400 eV and no dipole correction. It has Γ alone, Gaussian smearing of 0.08 eV, whose free energy it follows, and the PAW files Cl, H, N and Si.", "search": "The kicked atoms are given one common velocity, and the rest start still, at 0 K. Velocity Verlet moves them on VASP's forces, with no thermostat and a time step that keeps each move under about 0.1 Å. As bonds stretch, the electrons are solved again from spin-polarised starts, and a lower state is taken. A trial near the threshold then goes back to about where that state became the lower. The energy that it still gains is added to the outward motion of the kicked atoms and their ligands. A trial ends once the leading atom has turned back, or has come clear, with whatever it carries, by 2.5 Å more than the covalent radii's sum and at least 4 Å, or by 0.8 Å less once it's over the whole slab and pulled by under 0.2 eV/Å. One that does neither in 1.6 ps or 700 steps, or that nears the slab's next image, counts as not leaving. One that is clear counts as leaving if it has energy to spare. That is its kinetic energy along the normal, less the binding that remains and the numerical drift of the total energy, of which a hot molecule, or one with atoms that weren't kicked, is charged only its rise's share. The binding comes from the slab and the fragment calculated apart, each neutral and as it stands. Kicks are tried until one that takes it off and one that doesn't lie within 6%. That assumes that a stronger kick never does less, which can fail where the atom runs into others or can take them with it. Where that seemed likely, a weaker kick was tried too.", "limits": "This is one site and one direction, and counts only the first flight. What leaves is taken to be neutral, and the electrons stay in their lowest state that was found. Their total spin is free to change, which a real flight may be too quick for, and would then cost more. There are no vibrations, which would spread the threshold, and no spin–orbit coupling, which would lower it for a heavy open-shell atom. It isn't the ion energy at which sputtering begins, since an ion passes on only part of its energy, and that has to be turned outwards.", "check_against_measurements": "Three thresholds in r²SCAN were checked against electron-beam damage. A threshold's largest part is the energy to free an atom, which was checked by 24 elements' cohesive energies, without zero-point or spin–orbit terms. In r²SCAN those are a mean of 0.36 eV (6%) off, and the differences between elements 0.51 eV (25%), of which 94% have the right sign. The three thresholds meet the marks that were set beforehand, and those differences miss theirs, of 20%. Neither check has a surface of this sort, so it's unchecked.", "slab": "ClH₂₉N₄₆Si₃₁, over 116 Å². The slab was cut from a glass that learned NEP potentials quenched from the melt, and that r²SCAN+rVV10 relaxed to zero stress. Its lower part is held, and the cut bonds there are capped with H. The learned PET-MAD-S 1.6 annealed both the glass and the slab's top, and r²SCAN+rVV10 then chose among several forms. This is one patch of 1.2 nm² of one glass, whose sites differ from each other and from other patches'. Its top has tetrahedra that share an edge, which may be unusually reactive. All that, and any count in its name, describes the surface as it was first made. A further search with nothing added, on learned potentials and then in DFT, found a rearranged form, which is the start here. Its energy against the first, in eV a cell, is -0.89 in r²SCAN+rVV10, -1.07 in RPBE and -0.80 in rev-vdW-DF2. Back bonds broken: 3 Si–N. New ones: 2 Si–N. It has 2 more NH and 1 fewer NH₂. Pairs of tetrahedra that share an edge, which may be unusually reactive: 6, against 5 at first. A real surface needn't have this form. The modified layer is the lowest, in r²SCAN+rVV10 in our DFT code, of those that learned potentials proposed after 3,695 trial structures. A plasma leaves a layer that is less ordered, and often thicker. Its lattice is r²SCAN+rVV10's, from our DFT code. Its free atoms were relaxed in r²SCAN in VASP, to a largest force of 0.04 eV/Å.", "threshold_in_r²SCAN": {"eV": 31.1, "between_eV": [30.26, 31.97], "found": "as the middle of those two kicks, to within 2.7%", "the_Si_leaves_just_above_it_as": "Si"}, "doubts": ["Some of these results are doubtful; see the notes after them."], "the_kicked_atoms": {"about": "In r²SCAN, before the kick. Bonds are judged by distance, up to 1.25 times the covalent radii's sum, but none is counted between a compound's cations, and only one for an H on a non-metal. Bader's charges scatter by about 0.1 e between like atoms.", "kicked_mass_Da": 63.5, "depth_of_the_Si_under_the_highest_atom_Å": 2.31, "bonds_to_the_rest_Å": {"Si–N": [1.7, 1.71, 1.74]}, "bonds_within_the_group_Å": {"Si–Cl": [2.08]}, "Bader_charges_e": {"the_kicked_Si": 3.03, "the_whole_group": 2.24, "mean_of_the_atoms_that_hold_it": {"N": -2.11}}, "the_slab's_gap_on_these_k_points_eV": 4.18}, "frozen_removal_energy": {"about": "The energy to take the kicked atoms far away with every atom frozen, theirs and the slab's, as single points on the r²SCAN structure. The slab and the free atoms are each neutral, and each the lowest that a few starting spins led to. The other methods start from r²SCAN's electronic states, and only rVV10 has long-range dispersion. Nothing relaxes, so it's more than a desorption energy.", "eV": {"r²SCAN": 12.19, "r²SCAN+rVV10": 12.47, "PBEsol": 12.57, "RPBE": 10.96, "HSE06": 12.33}, "the_methods": "agree that it costs energy", "spread_eV": 1.61, "spread_%_of_r²SCAN's": 13.2, "moments_in_r²SCAN_μB": {"free SiCl": 1, "the slab that is left": 3.0}}, "trials_in_r²SCAN": [{"kick_eV": 17.36, "outcome": "the Si turned back", "kicked_atoms_that_tore_off_the_Si": ["Cl"], "others_that_flew_clear_and_were_taken_out": ["Cl, with 5.1 eV along the normal"], "after_fs": 65, "steps_calculated": 47, "highest_rise_of_the_group's_centre_Å": 2.4, "gained_by_changes_of_spin_state_eV": 0.02, "drift_of_the_total_energy_%_of_the_kick": 0.7}, {"kick_eV": 21.7, "outcome": "the Si turned back", "kicked_atoms_that_tore_off_the_Si": ["Cl"], "others_that_flew_clear_and_were_taken_out": ["Cl, with 8.08 eV along the normal"], "after_fs": 70, "steps_calculated": 69, "highest_rise_of_the_group's_centre_Å": 2.73, "gained_by_changes_of_spin_state_eV": 0.02, "drift_of_the_total_energy_%_of_the_kick": 0.6}, {"kick_eV": 27.12, "outcome": "the Si turned back", "kicked_atoms_that_tore_off_the_Si": ["Cl"], "others_that_flew_clear_and_were_taken_out": ["Cl, with 11.24 eV along the normal"], "after_fs": 58, "steps_calculated": 60, "highest_rise_of_the_group's_centre_Å": 3.28, "gained_by_changes_of_spin_state_eV": 0.02, "drift_of_the_total_energy_%_of_the_kick": 0.4}, {"kick_eV": 30.26, "outcome": "the Si turned back", "kicked_atoms_that_tore_off_the_Si": ["Cl"], "others_that_flew_clear_and_were_taken_out": ["Cl, with 11.3 eV along the normal"], "after_fs": 160, "steps_calculated": 144, "highest_rise_of_the_group's_centre_Å": 3.91, "gained_by_changes_of_spin_state_eV": 0.04, "drift_of_the_total_energy_%_of_the_kick": 0.5}, {"kick_eV": 31.97, "outcome": "Si leaves", "kicked_atoms_that_tore_off_the_Si": ["Cl"], "others_that_flew_clear_and_were_taken_out": ["Cl, with 11.36 eV along the normal"], "after_fs": 88, "steps_calculated": 86, "highest_rise_of_the_group's_centre_Å": 4.32, "kinetic_energy_along_the_normal_eV": 1.67, "binding_that_remains_eV": 0.15, "spare_eV": 1.44, "gained_by_changes_of_spin_state_eV": 0.01, "drift_of_the_total_energy_%_of_the_kick": 0.2}, {"kick_eV": 33.77, "outcome": "SiCl leaves, and is so stretched that it may come apart", "kicked_atoms_that_tore_off_the_Si": ["Cl"], "after_fs": 76, "steps_calculated": 81, "highest_rise_of_the_group's_centre_Å": 4.9, "kinetic_energy_along_the_normal_eV": 14.49, "binding_that_remains_eV": 0.26, "spare_eV": 14.16, "gained_by_changes_of_spin_state_eV": 0.01, "drift_of_the_total_energy_%_of_the_kick": 0.3}, {"kick_eV": 42.04, "outcome": "SiCl leaves", "after_fs": 54, "steps_calculated": 66, "highest_rise_of_the_group's_centre_Å": 5.06, "kinetic_energy_along_the_normal_eV": 25.21, "binding_that_remains_eV": 0.19, "spare_eV": 24.92, "gained_by_changes_of_spin_state_eV": 0.04, "drift_of_the_total_energy_%_of_the_kick": 0.3}], "the_slowest_flight_that_left": {"about": "In r²SCAN, after the kick of 31.97 eV. The rise, the kinetic energy and the pull are along the normal, for the centre of mass of the kicked atoms with any ligands that hung on them, less any that have broken away. Their moment is that within the PAW spheres, which hold only part of it.", "columns": ["fs", "rise_Å", "kinetic_energy_eV", "the_cell's_potential_energy_eV", "pull_back_eV_per_Å", "moment_μB"], "rows": [[5.5, 0.53, 29.29, 2.55, 8.47, 0.0], [11.09, 1.04, 24.5, 6.45, 9.79, 0.0], [16.8, 1.51, 21.06, 9.03, 5.83, 0.42], [23.55, 2.03, 18.57, 10.79, 3.67, 0.11], [30.45, 2.54, 16.81, 12.26, 3.49, 0.0], [37.57, 3.03, 15.1, 13.82, 3.21, 0.04], [44.96, 3.52, 13.78, 15.05, 2.22, 0.07], [52.57, 4.01, 12.88, 15.71, 1.56, 0.08]], "hardest_pull_eV_per_Å": 9.85, "at_a_rise_of_Å": 0.96, "as_Si_comes_clear": {"angle_from_the_normal_deg": 25, "kinetic_energy_of_its_sideways_motion_eV": 0.37, "kinetic_energy_of_the_slab_eV": 1.86, "largest_move_of_an_atom_of_the_slab_Å": 1.05}}, "tests_of_the_method": {"The frozen removal energy in r²SCAN on a shifted 2×2 mesh": {"eV": 12.2, "difference_eV": 0.01, "difference_%": 0.1}}, "structure": {"about": "In Å, with atoms counted from 0.", "cell": [[10.728, 0.0, 0.0], [0.593, 10.854, 0.0], [0.0, 0.0, 23.6]], "symbols": ["Si", "N", "Si", "N", "N", "N", "N", "Si", "N", "Si", "Si", "N", "N", "Si", "N", "Si", "N", "Si", "Si", "Si", "N", "N", "Si", "N", "N", "N", "H", "H", "H", "H", "H", "H", "H", "H", "H", "H", "H", "H", "H", "N", "Si", "Si", "N", "Si", "N", "Si", "N", "N", "Si", "N", "N", "N", "Si", "Si", "Si", "N", "N", "N", "Si", "Si", "N", "N", "N", "Si", "Si", "N", "N", "N", "N", "N", "N", "Si", "Si", "Si", "Si", "Si", "Si", "N", "N", "N", "N", "Si", "N", "Si", "N", "N", "N", "H", "N", "N", "H", "H", "N", "H", "H", "H", "H", "H", "H", "H", "H", "H", "H", "H", "Cl", "H", "H"], "positions": [[1.007, 4.578, 2.898], [3.734, 6.919, 3.282], [5.192, 1.868, 3.478], [8.811, 6.255, 3.483], [3.711, 2.662, 3.536], [5.474, 0.144, 3.553], [0.959, 6.191, 3.706], [7.428, 7.49, 3.714], [8.138, 0.096, 3.828], [2.231, 7.385, 3.867], [4.791, 5.75, 3.882], [10.335, 8.554, 4.019], [1.193, 3.546, 4.276], [10.277, 6.88, 4.401], [3.258, 10.443, 4.433], [10.619, 2.415, 4.501], [6.178, 6.616, 4.522], [6.696, 0.455, 4.708], [2.89, 3.427, 4.774], [9.291, 9.658, 4.783], [6.376, 2.136, 4.84], [7.897, 8.588, 4.904], [8.696, 4.95, 4.914], [9.094, 3.269, 4.985], [3.942, 4.813, 5.137], [2.371, 7.853, 5.543], [3.997, 7.335, 2.398], [3.483, 2.948, 2.589], [6.258, 10.457, 2.727], [11.187, 8.916, 3.608], [8.732, 0.884, 3.606], [2.967, 10.382, 3.474], [10.494, 4.26, 2.169], [2.188, 4.547, 2.0], [5.754, 2.33, 2.18], [6.981, 8.052, 2.418], [1.956, 8.568, 3.009], [5.228, 4.858, 2.786], [10.335, 1.802, 3.178], [0.406, 1.122, 5.474], [2.072, 0.796, 5.538], [3.361, 9.268, 5.648], [9.826, 5.959, 5.782], [7.547, 3.019, 5.844], [7.264, 4.735, 5.885], [6.638, 8.965, 6.052], [4.926, 8.882, 6.175], [2.992, 2.181, 5.983], [6.424, 6.196, 6.213], [9.8, 10.325, 6.358], [7.198, 10.552, 6.382], [2.578, 10.42, 6.762], [4.003, 5.017, 6.849], [10.708, 0.102, 6.96], [2.017, 7.054, 7.144], [6.954, 7.626, 7.123], [5.016, 6.284, 7.236], [2.43, 5.363, 7.387], [8.539, 10.289, 7.551], [10.126, 5.737, 7.43], [8.155, 2.507, 7.383], [11.168, 7.05, 7.809], [0.74, 9.686, 8.276], [3.659, 2.299, 7.585], [4.78, 7.981, 7.69], [10.741, 4.165, 7.808], [4.709, 3.621, 7.489], [8.883, 8.785, 8.455], [4.524, 0.938, 8.143], [3.059, 8.068, 8.099], [10.813, 1.383, 8.163], [10.536, 8.384, 8.733], [4.708, 10.659, 9.339], [9.783, 2.773, 8.134], [7.596, 2.132, 9.007], [1.606, 4.274, 8.49], [7.896, 7.408, 8.54], [8.734, 5.936, 8.398], [2.394, 2.726, 8.69], [5.301, 9.098, 8.955], [7.588, 0.427, 8.912], [2.394, 9.643, 8.324], [2.978, 10.784, 9.456], [1.414, 1.423, 9.329], [-0.06, 7.924, 10.4], [8.989, 2.881, 9.672], [6.273, 2.87, 9.803], [6.555, 3.431, 10.598], [1.409, 4.838, 10.108], [7.031, 7.282, 10.051], [6.505, 6.421, 10.175], [7.644, 7.397, 10.853], [0.89, 1.793, 10.92], [5.909, 11.508, 7.547], [1.238, 1.187, 11.654], [0.978, 2.773, 11.181], [9.485, 2.528, 10.487], [0.726, 5.572, 10.274], [5.436, 2.339, 10.007], [7.536, -0.118, 9.766], [5.277, 3.735, 8.336], [11.599, 7.64, 10.694], [-0.397, 8.617, 11.062], [8.647, 5.258, 9.153], [5.468, 11.051, 11.237], [5.849, 8.641, 9.699], [2.243, 4.999, 10.663]], "held_atoms": [0, 1, 2, 3, 4, 5, 6, 7, 8, 9, 10, 11, 12, 13, 14, 15, 16, 17, 18, 19, 20, 21, 22, 23, 24, 25, 26, 27, 28, 29, 30, 31, 32, 33, 34, 35, 36, 37, 38], "kicked_atoms": [72, 104], "direction_of_the_kick": [0, 0, 1], "moves_of_over_0.2_Å_by_the_end_of_the_trial_at_31.97_eV": {"Si 63": [-0.16, 0.08, 0.15], "Si 64": [0.14, -0.18, 0.05], "N 68": [-0.21, 0.14, 0.49], "Si 72": [-0.88, -0.49, 4.32], "N 78": [-0.17, 0.12, 0.09], "N 79": [0.0, -0.94, 0.47], "Si 81": [0.14, 0.1, 0.19], "N 82": [-0.18, 0.11, 0.29], "Si 83": [-0.05, 0.11, 0.27], "N 86": [0.02, -0.16, 0.16], "N 89": [0.23, -0.01, 0.08], "H 90": [-0.23, 0.61, 0.09], "H 91": [0.0, 0.37, 0.07], "N 92": [-0.04, 0.41, 0.19], "H 93": [-0.3, -0.08, 0.53], "H 94": [-0.81, 0.51, 0.22], "H 95": [-0.23, 0.45, -0.03], "H 97": [0.03, 0.24, 0.03], "H 101": [0.05, 0.26, 0.1], "Cl 104": [-0.32, -0.15, 6.37], "H 105": [-0.42, 0.32, 0.32]}}, "notes_on_the_results": {"doubts": ["A kick of 17.36 eV already tears Cl off the Si, which stays. So the kick that the Si needs doesn't show how strongly it's held."]}, "run_times": ["r²SCAN relaxation in VASP (107 atoms): 273 s on 32 vCPUs (Intel Xeon).", "single point in VASP (r²SCAN), 7 runs (105 to 107 atoms): 43 to 1,263 s each on 32 vCPUs (AMD EPYC, Intel Xeon).", "single points of a free atom or molecule in VASP, in several spin states (r²SCAN), 4 runs (1 to 2 atoms): 33 to 245 s each on 16 vCPUs (AMD EPYC, Intel Xeon).", "a leg of a r²SCAN trajectory in VASP, 12 runs (107 atoms): 324 to 4,919 s each on 32 vCPUs (AMD EPYC, Intel Xeon).", "single points in VASP (r²SCAN, r²SCAN+rVV10, PBEsol, RPBE), 2 runs (105 to 107 atoms): 96 to 147 s each on 32 vCPUs (AMD EPYC).", "single points of a free atom or molecule in VASP, in several spin states (r²SCAN, r²SCAN+rVV10, PBEsol, RPBE) (2 atoms): 71 s on 16 vCPUs (AMD EPYC).", "r²SCAN single point in VASP, with Bader's charges by critic2 (107 atoms): 99 s on 32 vCPUs (AMD EPYC).", "single points in VASP (r²SCAN, HSE06), 2 runs (105 to 107 atoms): 179 to 521 s each on 32 vCPUs (AMD EPYC, Intel Xeon).", "single points of a free atom or molecule in VASP, in several spin states (r²SCAN, HSE06) (2 atoms): 49 s on 16 vCPUs (AMD EPYC)."]}